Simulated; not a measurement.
{"material": "Fm-3m Co₂FeAl(110) on P6₃/m Nb₃Se₄(10-10)", "family": "joints between two conductors", "design": {"substrate": "Nb3Se4", "film": "Co2FeAl", "fit": 1}, "method": "One abrupt interface between two stoichiometric slabs in vacuum, at 0 K, with the film strained to the substrate. Indices are on the axes of each space group's standard setting. Each crystal was relaxed beforehand in r²SCAN+rVV10 in VASP. The learned potential PET-MAD ranked its faces and endings, and with D3 chose the arrangement, and but for magnetic metals and some other magnets set the film's thinning and inner displacements and each slab's far face, which DFT holds as they are. r²SCAN+rVV10 in our DFT code (PAW, 480 eV, dipole correction) relaxed up to 6 Å on each side of the interface, and the same atoms of each slab alone, for up to three pairs of endings. The values are those of the pair with the highest work of separation less the cost of its two cuts, which is the potential's less what the bare slabs gain in DFT.", "check_against_measurements": {"summary": "The works were compared with published values for 30 pairs. The 6 pairs of solid elements, whose values rest on estimated surface energies, were 0.27 J/m² off (root mean square), but the 24 of a metal on a carbide, nitride or boride, mostly measured as liquid drops and then raised by 28% (the median by which the solid metals' calculated surface energies exceed their liquids' measured surface tensions), were 1.3 J/m² too high on average, and their differences hardly beat predicting none (1.15 against 1.26 J/m²). The work functions of 41 faces, nearly all of elements, were 0.31 eV off, and 0.11 eV too low on average. Works between other compounds, and the distance, are unchecked. About a fifth of the library was added after this comparison: most of its magnets, ordered alloys and semimetals, every crystal of over 24 atoms, and those with Pr, Nd or a noble gas.", "properties": {"work of separation": {"bar": "missed, with an error in a change of 1.18 J/m², against a bar of 0.45 and 1.44 for predicting no change", "least_change_taken_as_resolved": "1.45 J/m²"}, "contact potential": {"bar": "missed, with an error in a change of 0.41 eV, against a bar of 0.30 and 0.82 for predicting no change", "least_change_taken_as_resolved": "0.45 eV"}}}, "warnings": ["Nothing tests how far the two crystals would react in time, or whether this interface could be grown. Other faces, endings or oxygen contents can give very different values."], "substrate": {"formula": "Nb3Se4", "space_group": "P6_3/m", "lattice_lengths_A": [10.063, 10.063, 3.47], "face": "(10-10)", "cells_in_the_ending": 1, "outer_planes_before_relaxing": "Nb, Se at 0.4 Å, Se at 1.5 Å, Nb at 1.9 Å", "on_the_relaxed_bare_face": "each element's outermost atom lies at a depth of 0.0 Å for Nb and 0.2 Å for Se", "bare_work_function_eV": 3.62}, "film": {"formula": "Co2FeAl", "space_group": "Fm-3m", "lattice_lengths_A": [5.644, 5.644, 5.644], "face": "(110)", "cells_in_the_ending": 1, "outer_planes_before_relaxing": "Co₂FeAl, Co₂FeAl at 2.0 Å", "on_the_relaxed_bare_face": "each element's outermost atom lies at a depth of 0.0 Å for Al, 0.0 Å for Co and 0.1 Å for Fe", "note": "The lattice lengths are the unstrained crystal's, and the bare levels the strained film's.", "bare_work_function_eV": 4.8}, "fit": "3 cells of Co₂FeAl(110) on 2 of Nb₃Se₄(10-10), with [1-1-2] along [0001], in 69.8 Å² and 128 atoms; the film is strained by +2.9% and +0.4% in the plane and −1.8% along its normal", "values": {"work_of_separation_J_per_m2": 1.79, "shortest_distance_across_A": 2.36, "contact_potential_eV": 1.17}, "standard_errors": {}, "definitions": {"work_of_separation_J_per_m2": "The energy to part the interface into two relaxed slabs, with the film still strained.", "shortest_distance_across_A": "The shortest distance between an atom of the substrate and one of the film.", "contact_potential_eV": "The film's work function less the substrate's, on the bare faces that join."}, "search": ["the learned potential PET-MAD, with D3's dispersion, relaxed 32 placings of 2 pairs of endings, and has a work of separation of 1.91 J/m² for this one", "Nb₃Se₄ ends, before relaxing and in one cell of its face, in Nb, Se at 0.4 Å, Se at 1.5 Å, Nb at 1.9 Å", "Co₂FeAl ends, before relaxing and in one cell of its face, in Co₂FeAl, Co₂FeAl at 2.0 Å", "the potential has no spin, and was given Ni in place of Co and Cr in place of Fe", "in the search, ferromagnetic Co₂FeAl kept its bulk's structure throughout"], "other_endings": ["in the same DFT with Nb₃Se₄ ending in Se, Se₂ at 0.5 Å, Nb at 0.9 Å, Nb₂ at 1.9 Å, which ranks 0.23 J/m² behind: contact potential −0.18 eV and work of separation 1.53 J/m², with a bare work function of 4.97 eV for Nb₃Se₄ and Co–Se nearest across (its joined cell's furthest atom, of Se, moved 0.23 Å)"], "bonding": "shortest distance across 2.36 Å (Co–Nb, the film's atom first); contacts within 1.17 times their covalent radii and 0.7 Å of both atoms' shortest: Co–Nb 5.7 per nm² at 2.36–3.00 Å, Fe–Nb 1.4 per nm² at 2.48 Å, Co–Se 1.4 per nm² at 2.49 Å, Fe–Se 1.4 per nm² at 2.56 Å, Al–Nb 2.9 per nm² at 2.86–2.97 Å", "structure": {"cell_A": [[6.939, 0.0, 0.0], [0.0, 10.063, 0.0], [0.0, 0.0, 40.96]], "symbols": "Se Se Se Nb Nb Nb Nb Se Se Se Nb Se Se Nb Se Se Se Nb Nb Nb Nb Se Se Se Nb Se Se Nb Se Se Se Nb Nb Nb Nb Se Se Se Nb Se Se Nb Se Se Se Nb Nb Nb Nb Se Se Se Nb Se Se Nb Co Co Fe Al Co Co Fe Al Co Co Fe Al Co Co Fe Al Co Co Fe Al Co Co Fe Al Co Co Fe Al Co Co Fe Al Co Co Fe Al Co Co Fe Al Co Co Fe Al Co Co Fe Al Co Co Fe Al Co Co Fe Al Co Co Fe Al Co Co Fe Al Co Co Fe Al Co Co Fe Al", "substrate_atoms": 56, "positions_from_the_learned_potential_A": [[0.87, 1.86, 6.57], [2.6, 4.97, 6.9], [2.6, 8.7, 7.09], [0.87, 6.86, 7.65], [2.6, 1.25, 8.36], [0.87, 3.58, 8.5], [2.6, 7.92, 9.62], [0.87, 6.02, 10.03], [0.87, 9.98, 9.94], [2.6, 2.94, 10.32], [2.6, 0.67, 11.92], [2.6, 8.15, 12.32], [0.87, 1.92, 13.37], [0.87, 9.4, 13.77], [0.87, 7.04, 15.28], [2.6, 0.0, 15.75], [2.6, 3.93, 15.81], [0.87, 2.05, 16.16], [2.6, 6.41, 17.09], [0.87, 8.67, 17.31], [2.61, 2.96, 18.23], [0.87, 1.09, 18.58], [0.88, 5.01, 18.62], [2.59, 8.03, 19.14], [2.54, 5.71, 20.62], [2.6, 3.05, 21.0], [0.81, 6.93, 22.16], [0.88, 4.32, 22.37], [4.34, 1.86, 6.57], [6.07, 4.97, 6.9], [6.07, 8.7, 7.09], [4.34, 6.86, 7.65], [6.07, 1.25, 8.36], [4.34, 3.58, 8.5], [6.07, 7.92, 9.62], [4.34, 6.02, 10.03], [4.34, 9.98, 9.94], [6.07, 2.94, 10.32], [6.07, 0.67, 11.92], [6.07, 8.15, 12.32], [4.34, 1.92, 13.37], [4.34, 9.4, 13.77], [4.34, 7.04, 15.28], [6.07, 0.0, 15.75], [6.07, 3.93, 15.81], [4.34, 2.05, 16.16], [6.07, 6.41, 17.09], [4.33, 8.66, 17.32], [6.06, 2.97, 18.23], [4.34, 1.08, 18.58], [4.33, 5.03, 18.66], [6.08, 8.04, 19.12], [6.13, 5.71, 20.55], [6.06, 3.1, 20.98], [4.38, 6.88, 22.07], [4.31, 4.33, 22.46], [1.36, 1.21, 34.39], [5.99, 2.89, 34.39], [1.36, 3.73, 34.39], [5.99, 5.41, 34.39], [0.2, 4.57, 32.43], [2.52, 2.89, 32.43], [4.83, 3.73, 32.43], [0.2, 2.05, 32.43], [1.36, 1.21, 30.47], [5.99, 2.89, 30.47], [1.36, 3.73, 30.47], [5.99, 5.41, 30.47], [0.2, 4.57, 28.51], [2.52, 2.89, 28.51], [4.83, 3.73, 28.51], [0.2, 2.05, 28.51], [1.36, 1.21, 26.55], [5.99, 2.89, 26.55], [1.36, 3.73, 26.55], [5.99, 5.41, 26.55], [0.2, 4.57, 24.59], [2.52, 2.89, 24.59], [4.83, 3.73, 24.59], [0.2, 2.05, 24.59], [3.67, 4.57, 34.39], [1.36, 6.25, 34.39], [3.67, 7.08, 34.39], [1.36, 8.76, 34.39], [2.52, 7.92, 32.43], [4.83, 6.25, 32.43], [0.2, 7.08, 32.43], [2.52, 5.41, 32.43], [3.67, 4.57, 30.47], [1.36, 6.25, 30.47], [3.67, 7.08, 30.47], [1.36, 8.76, 30.47], [2.52, 7.92, 28.51], [4.83, 6.25, 28.51], [0.2, 7.08, 28.51], [2.52, 5.41, 28.51], [3.67, 4.57, 26.55], [1.36, 6.25, 26.55], [3.67, 7.08, 26.55], [1.36, 8.76, 26.55], [2.52, 7.92, 24.59], [4.83, 6.25, 24.59], [0.2, 7.08, 24.59], [2.52, 5.41, 24.59], [5.99, 7.92, 34.39], [3.67, 9.6, 34.39], [5.99, 0.38, 34.39], [3.67, 2.05, 34.39], [4.83, 1.21, 32.43], [0.2, 9.6, 32.43], [2.52, 0.38, 32.43], [4.83, 8.76, 32.43], [5.99, 7.92, 30.47], [3.67, 9.6, 30.47], [5.99, 0.38, 30.47], [3.67, 2.05, 30.47], [4.83, 1.21, 28.51], [0.2, 9.6, 28.51], [2.52, 0.38, 28.51], [4.83, 8.76, 28.51], [5.99, 7.92, 26.55], [3.67, 9.6, 26.55], [5.99, 0.38, 26.55], [3.67, 2.05, 26.55], [4.83, 1.21, 24.59], [0.2, 9.6, 24.59], [2.52, 0.38, 24.59], [4.83, 8.76, 24.59]], "relaxed_positions_A": [[0.87, 1.86, 6.57], [2.6, 4.97, 6.9], [2.6, 8.7, 7.09], [0.87, 6.86, 7.65], [2.6, 1.25, 8.36], [0.87, 3.58, 8.5], [2.6, 7.92, 9.62], [0.87, 6.02, 10.03], [0.87, 9.98, 9.94], [2.6, 2.94, 10.32], [2.6, 0.67, 11.92], [2.6, 8.15, 12.32], [0.87, 1.92, 13.37], [0.87, 9.4, 13.77], [0.87, 7.04, 15.28], [2.6, 0.0, 15.75], [2.6, 3.93, 15.81], [0.87, 2.05, 16.16], [2.6, 6.41, 17.09], [0.87, 8.69, 17.31], [2.6, 2.98, 18.24], [0.86, 1.1, 18.6], [0.88, 5.04, 18.66], [2.62, 8.05, 19.12], [2.63, 5.72, 20.62], [2.55, 3.07, 21.05], [0.88, 7.03, 22.07], [0.85, 4.43, 22.44], [4.34, 1.86, 6.57], [6.07, 4.97, 6.9], [6.07, 8.7, 7.09], [4.34, 6.86, 7.65], [6.07, 1.25, 8.36], [4.34, 3.58, 8.5], [6.07, 7.92, 9.62], [4.34, 6.02, 10.03], [4.34, 9.98, 9.94], [6.07, 2.94, 10.32], [6.07, 0.67, 11.92], [6.07, 8.15, 12.32], [4.34, 1.92, 13.37], [4.34, 9.4, 13.77], [4.34, 7.04, 15.28], [6.07, 0.0, 15.75], [6.07, 3.93, 15.81], [4.34, 2.05, 16.16], [6.07, 6.41, 17.09], [4.34, 8.69, 17.31], [6.07, 2.99, 18.24], [4.34, 1.11, 18.6], [4.33, 5.03, 18.66], [6.07, 8.06, 19.11], [6.08, 5.74, 20.59], [6.04, 3.13, 21.05], [4.4, 6.94, 22.14], [4.26, 4.35, 22.43], [1.33, 1.2, 34.43], [5.96, 2.87, 34.43], [1.33, 3.71, 34.43], [5.96, 5.39, 34.43], [0.18, 4.55, 32.47], [2.49, 2.87, 32.47], [4.8, 3.71, 32.47], [0.18, 2.03, 32.47], [1.33, 1.2, 30.51], [5.96, 2.87, 30.51], [1.33, 3.71, 30.51], [5.96, 5.39, 30.51], [0.18, 4.55, 28.52], [2.5, 2.87, 28.52], [4.81, 3.71, 28.54], [0.19, 2.02, 28.55], [1.33, 1.19, 26.54], [5.98, 2.84, 26.59], [1.35, 3.69, 26.56], [5.93, 5.41, 26.57], [0.14, 4.48, 24.69], [2.52, 2.93, 24.42], [4.83, 3.69, 24.76], [0.18, 2.03, 24.52], [3.65, 4.55, 34.43], [1.33, 6.23, 34.43], [3.65, 7.07, 34.43], [1.33, 8.74, 34.43], [2.49, 7.9, 32.47], [4.8, 6.23, 32.47], [0.18, 7.07, 32.47], [2.49, 5.39, 32.47], [3.65, 4.55, 30.51], [1.33, 6.23, 30.51], [3.65, 7.07, 30.51], [1.33, 8.74, 30.51], [2.49, 7.9, 28.52], [4.79, 6.24, 28.53], [0.17, 7.07, 28.52], [2.48, 5.4, 28.53], [3.64, 4.55, 26.57], [1.31, 6.22, 26.52], [3.63, 7.08, 26.5], [1.32, 8.73, 26.55], [2.46, 7.97, 24.56], [4.78, 6.2, 24.49], [0.18, 7.02, 24.54], [2.49, 5.39, 24.58], [5.96, 7.9, 34.43], [3.65, 9.58, 34.43], [5.96, 0.36, 34.43], [3.65, 2.03, 34.43], [4.8, 1.2, 32.47], [0.18, 9.58, 32.47], [2.49, 0.36, 32.47], [4.8, 8.74, 32.47], [5.96, 7.9, 30.51], [3.65, 9.58, 30.51], [5.96, 0.36, 30.51], [3.65, 2.03, 30.51], [4.8, 1.19, 28.52], [0.17, 9.58, 28.51], [2.49, 0.35, 28.52], [4.8, 8.74, 28.51], [5.96, 7.9, 26.49], [3.64, 9.58, 26.52], [5.95, 0.35, 26.51], [3.64, 2.04, 26.53], [4.78, 1.2, 24.53], [0.2, 9.59, 24.56], [2.47, 0.37, 24.63], [4.81, 8.75, 24.51]], "largest_force_eV_per_A": 0.061}, "run_times": ["structure search with the learned potential PET-MAD and D3 (128 atoms): 153 s on 16 vCPUs (Intel Xeon).", "r²SCAN+rVV10 relaxation of a slab in our DFT code, 7 runs (56 to 128 atoms): 39 to 4,098 s each on 16 vCPUs (AMD EPYC, Intel Xeon).", "r²SCAN+rVV10 single point of a slab in our DFT code, 2 runs (128 atoms): 1,277 to 1,786 s each on 60 vCPUs (AMD EPYC, Intel Xeon).", "r²SCAN+rVV10 single point of a slab in our DFT code, 3 runs (56 to 72 atoms): 52 to 2,086 s each on 16 vCPUs (AMD EPYC, Intel Xeon)."]}